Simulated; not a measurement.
{"formula": "Tl2PuO2F4", "space_group": "C2/m", "property": "magnetic ordering temperature, exchange couplings and magnons", "method": {"name": "r²SCAN+U (U = 1 eV on Pu) fit to collinear orders' energies, with a classical Monte Carlo", "program": "The DFT code and UppASD 6.0.2", "known_error": "Our tests had too few crystals with such spins to give its error."}, "notes": ["These values belong to the calculated collinear order, which may well not be the real one, and another order would have others.", "The couplings are from the energies of collinear orders, with the relaxed crystal held. 18 runs were made, in cells of up to 36 atoms. The k-meshes have 16 to 36 points.", "The Curie–Weiss temperature is much rougher than an ordering temperature, and can have the wrong sign where couplings compete.", "With the same couplings, quantum spins S would have mean-field and Curie–Weiss temperatures (S + 1)/S times as large as these classical ones.", "With a U the couplings and magnons may still be too strong. Classical spins order too low, which can hide that in the temperature.", "The remaining notes are on the crystal's structure and ground state.", "r²SCAN+U can choose the wrong magnetic order, or give one to a crystal that really has none."], "caution": "Some of these results are doubtful; see the notes after them.", "structure": {"cell": {"a": 10.446, "b": 6.414, "c": 4.781, "beta": 90.68}, "sites": [["Tl", "4i", 0.3457, 0, 0.6755], ["Pu", "2a", 0, 0, 0], ["O", "4i", 0.1332, 0, 0.2299], ["F", "8j", 0.0859, 0.2592, 0.7602]], "relaxed_in": "r²SCAN+U (U = 1 eV on Pu)", "starting_structure": "a calculated one from the Alexandria database"}, "values": {"curie_temperature_K": null}, "ground_state": {"method": "r²SCAN+U", "program": "dft", "energy_above_hull_meV_per_atom": 88, "magnetic_order": "ferromagnetic", "kind_of_order_is_decided_in_this_method": false}, "notes_on_the_results": {"notes": ["Because of the f moments of Pu, none of the figures below is given as a value.", "They are fitted to E = −Σ J e·e over pairs of unit vectors, so a positive J favours parallel spins. There are 6 couplings, out to 8.0 Å, which take in those of longer bonds. The fit misses the energies by 0.00 meV per spin, where those energies span 0.08 meV per spin. The spins are Pu 2.0 μB, by the orders' net moments. Spin–orbit coupling is left out, and the functional describes the f moments of Pu badly, so what follows may be far from the truth.", "The chief couplings in meV, each with the first atom's number of such neighbours: Pu–Pu +0.01 (2 at 4.78 Å), +0.01 (4 at 6.13 Å), −0.03 (2 at 6.41 Å), 0.00 (4 at 7.73 Å), 0.00 (4 at 7.81 Å), 0.00 (4 at 8.00 Å).", "All of one atom's couplings add up to: Pu +0.01 meV.", "Cooled in UppASD, the model ends in a spiral with a period of about 15 Å, 0.03 meV per spin below this order. That gain is 81.6% of the cooled state's energy. In that state the Pu–Pu pairs at 6.13 Å that are parallel in this order have a mean cosine of +0.22, and the Pu–Pu pairs at 6.41 Å that are parallel in this order have a mean cosine of −0.90.", "In a classical Monte Carlo (UppASD) the cooled state orders at 0.15 K, against 0.28 K in mean field. That state isn't the collinear order that was calculated. The Curie–Weiss temperature is +0.05 K for these classical spins.", "The remaining notes are on the crystal's structure and ground state.", "The ground state's moments on plutonium are the spins alone, without the orbital moments that spin–orbit coupling brings. The real moments on plutonium, and their order, may be quite different, or they may vanish.", "The magnetic order is undecided, since the lowest states are too close to rank with confidence."]}, "run_times": {"this_property": ["r²SCAN+U single point, 6 runs (18 atoms, spin-polarised): from 31 s to 1.9 min (both of those: 36 k-points) on 4 vCPUs (Intel Xeon), summing to 6.3 min.", "r²SCAN+U single point, 12 runs (spin-polarised): from 23 s (18 atoms, 36 k-points) to 74 s (36 atoms, 18 k-points) on 16 vCPUs (Intel Xeon), summing to 9.7 min.", "UppASD, classical Heisenberg Monte Carlo temperature scan with the model's ground state (1 spin and 10 couplings per cell, supercells of some thousands of spins): 25 s on 16 vCPUs (Intel Xeon).", "Together these used 3.1 vCPU-hours."]}}